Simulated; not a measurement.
{"formula": "Cd5(BO3)3Cl", "space_group": "Cm", "property": "band gap under pressure", "method": {"name": "r²SCAN, from cells of slightly less and more volume with the shape and atoms relaxed, at 0 K", "program": "dft", "known_error": "In our tests of r²SCAN on nine mostly stiff crystals without moments, the gap's dE/d ln V was on average 1.0 eV from the measured one and its dE/dP 7 meV per GPa, though a soft crystal's error per GPa can be many times that."}, "notes": ["The remaining notes are on the crystal's structure and ground state.", "The gap of an oxide of Zn, Cd, In or tetravalent Sn in r²SCAN is often half the real one."], "structure": {"cell": {"a": 8.208, "b": 16.065, "c": 3.487, "beta": 99.17}, "sites": [["Cd", "2a", 0, 0, 0], ["Cd", "4b", 0.0722, 0.3716, 0.2532], ["Cd", "4b", 0.1982, 0.1755, 0.6018], ["B", "2a", 0.332, 0, 0.6603], ["B", "4b", 0.3796, 0.3012, 0.0217], ["O", "2a", 0.1619, 0, 0.564], ["O", "4b", 0.0181, 0.1479, 0.0365], ["O", "4b", 0.2271, 0.3202, 0.8112], ["O", "4b", 0.3892, 0.2278, 0.2287], ["O", "4b", 0.4101, 0.076, 0.7047], ["Cl", "2a", 0.7615, 0, 0.3975]], "relaxed_in": "r²SCAN", "starting_structure": "a measured one from the Crystallography Open Database"}, "values": {"gap_slope_with_pressure_meV_per_GPa": 49.6, "gap_slope_with_log_volume_eV": -5.3, "least_direct_gap_slope_with_log_volume_eV": -4.03, "hydrostatic_bulk_modulus_GPa": 107}, "ground_state": {"method": "r²SCAN", "program": "dft", "energy_above_hull_meV_per_atom": 4, "band_gap_eV": 2.44, "magnetic_order": "none"}, "notes_on_the_results": {"notes": ["With 2% less and more volume (steps of 0.02 in ln V), and the shape and atoms relaxed, the pressure changes by +2.24 and −2.03 GPa, which is a bulk modulus of 107 GPa. Each 1% of volume changes a by 0.27%, b by 0.47% and c by 0.31%, and the angles too.", "The r²SCAN gap changes by +104 meV when squeezed and by −108 meV when stretched, so dE/d ln V is −5.30 eV and dE/dP is 49.6 meV per GPa.", "The least direct gap changes by +80 meV when squeezed and by −82 meV when stretched, so its dE/d ln V is −4.03 eV and its dE/dP is 37.8 meV per GPa."]}, "run_times": {"this_property": ["r²SCAN relaxation in a fixed cell, 9 runs (18 atoms, 180 k-points): from 29 s (3 steps) to 42 s (5 steps) on 16 vCPUs (AMD EPYC), summing to 5.3 min.", "r²SCAN single point with band energies, 3 runs (18 atoms, bands at 64 k-points): from 12 s (40 k-points) to 14 s (48 k-points) on 16 vCPUs (AMD EPYC), summing to 40 s.", "Together these used 95 vCPU-minutes."]}}